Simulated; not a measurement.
{"formula": "La6Ge2AsS3", "space_group": "C2/m", "property": "relaxed structure and formation energy", "method": {"name": "r²SCAN+rVV10", "program": "dft"}, "notes": ["A learned potential took the relaxation's first steps, and DFT finished it. No distortion of lower symmetry was looked for, except any that an order of spins or orbitals brings, so the crystal may be unstable against one.", "The hull is built from a list of measured and predicted phases of these elements, in the same method. Most of those were relaxed by a learned potential and then loosely by DFT, which in a few left the potential's cell as it was.", "The states at the Fermi level are averaged over about 0.1 eV.", "A label such as La1 counts that element's sites, in the structure's order.", "Our list of phases has no other structure of this formula, so none was compared."], "structure": {"cell": {"a": 18.657, "b": 4.311, "c": 8.546, "beta": 102.49}, "sites": [["La", "4i", 0.1669, 0, 0.583], ["La", "4i", 0.1671, 0, 0.0844], ["La", "4i", 0.499, 0, 0.7491], ["Ge", "4i", 0.3343, 0, 0.6687], ["As", "2a", 0, 0, 0], ["S", "2c", 0, 0, 0.5], ["S", "4i", 0.3343, 0, 0.1663]], "relaxed_in": "r²SCAN+rVV10", "before_relaxation": {"source": "a calculated one from the Alexandria database", "space_group": "C2/m", "cell": {"a": 18.685, "b": 4.32, "c": 8.566, "beta": 102.53}, "sites": [["La", "4i", 0.1664, 0, 0.5837], ["La", "4i", 0.1672, 0, 0.0835], ["La", "4i", 0.4996, 0, 0.7489], ["Ge", "4i", 0.3341, 0, 0.6684], ["As", "2a", 0, 0, 0], ["S", "2c", 0, 0, 0.5], ["S", "4i", 0.3342, 0, 0.1663]]}}, "values": {"formation_energy_eV_per_atom": -1.888, "energy_above_hull_meV_per_atom": 17, "cohesive_energy_eV_per_atom": 5.7, "band_gap_eV": 0.0, "states_at_fermi_level_per_eV_per_atom": 0.22, "unenhanced_sommerfeld_coefficient_mJ_per_K2_per_mol_of_atoms": 0.51, "density_g_per_cm3": 5.69, "volume_Å3_per_atom": 27.96, "magnetic_order": "none", "dimensions_of_bonding": 3, "is_polar": false, "nearest_neighbours_Å": {"La–Ge": 3.0, "La–S": 3.03, "La–As": 3.04}, "neighbours": {"La1": "3 S at 3.04 Å and 3 Ge (2 at 3.04 and 1 at 3.05 Å)", "La2": "2 Ge at 3.02 Å, 3 S (2 at 3.03 and 1 at 3.05 Å) and 1 As at 3.04 Å", "La3": "1 Ge at 3.00 Å, 3 S (2 at 3.03 and 1 at 3.04 Å) and 2 As at 3.04 Å", "Ge": "6 La at 3.00 to 3.05 Å [octahedron]", "As": "6 La at 3.04 Å [AsLa₆ octahedron]", "S1 and S2": "6 La at 3.03 to 3.05 Å [SLa₆ octahedron]"}, "lowest_mixture_of_other_formulas": [{"formula": "La2GeS", "space_group": "I4_1/amd", "share_of_atoms": 0.4, "formation_energy_eV_per_atom": -1.758, "structure_is_from": "Alexandria"}, {"formula": "La3GeS2", "space_group": "Immm", "share_of_atoms": 0.4, "formation_energy_eV_per_atom": -2.019, "structure_is_by_analogy": true}, {"formula": "La6As5S", "space_group": "C2/m", "share_of_atoms": 0.2, "formation_energy_eV_per_atom": -1.968, "structure_is_from": "Alexandria"}], "energy_above_that_mixture_meV_per_atom": 17}, "notes_on_the_results": {"notes": ["Through its 3 S, La1 shares edges with 3 La, and corners with 9 La (La–S–La 90 to 180°). Through its 1 As and 3 S, La2 shares edges with 5 La, and corners with 10 La (La–As/S–La 89 to 180°). Through its 2 As and 3 S, La3 shares edges with 8 La, and corners with 9 La (La–As/S–La 89 to 180°). That count leaves out Ge.", "The formation energy is relative to double hcp La, diamond Ge, grey As and orthorhombic S₈.", "No lower state came from starting with parallel spins."], "on_the_method": {"known_error": "On compounds with a large volume per atom in our tests, it missed measured formation enthalpies by 0.06 eV per atom and volumes by 1.7% on average. Its competing phases and elements may have used any of our builds. Put on one zero, their energies agreed within 0.13 meV per atom in nine of ten, but about one magnetic run in fifty ended in another state."}}, "run_times": {"relaxation_and_ground_state": ["The learned potential PET-MAD, first guess at the structure, which DFT may not use (12 atoms): 12 s on 4 vCPUs (AMD EPYC).", "r²SCAN+rVV10 single point (12 atoms, 36 k-points, spin-polarised): 24 s on 4 vCPUs (AMD EPYC).", "r²SCAN+rVV10 single point, 4 runs (12 atoms): from 7 s (96 k-points, light settings) to 18 s (288 k-points) on 16 vCPUs (AMD EPYC), summing to 45 s.", "r²SCAN+rVV10 relaxation (12 atoms, 135 k-points, 5 steps): 17 s on 16 vCPUs (AMD EPYC).", "r²SCAN+rVV10 single point with band energies (12 atoms, 162 k-points, bands at 204 k-points): 23 s on 16 vCPUs (Intel Xeon).", "Together these used 25 vCPU-minutes."]}}